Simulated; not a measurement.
{"formula": "AgZn2AlSe4", "space_group": "I-42m", "property": "Seebeck coefficient against doping and temperature", "of": {"carriers": "electrons"}, "method": {"name": "Boltzmann equation at a constant relaxation time, on HSE06's bands with spin–orbit coupling, as our own script fitted them to its levels and r²SCAN's", "program": "The DFT code and BoltzTraP2 26.3.1"}, "notes": ["BoltzTraP2 interpolated the bands from 136 k-points that symmetry leaves distinct, and misses further points near the edges by about 2 meV.", "Each mass is that of one parabolic band with as many electrons and the same conductivity or Seebeck coefficient.", "The values without an axis are for grains of all orientations side by side.", "While one sign of carrier conducts, the coefficient depends on how the relaxation time changes with energy, and not on its length. The second set of values has scattering in proportion to the density of states, which in doped crystals missed measurements by more, nearly always falling short, and sometimes had the wrong sign.", "The highest power factor is sought among the dopings of 10¹⁷ to 10²¹ per cm³ that give the coefficient the carriers' own sign, and leave the Fermi level within 0.5 eV of the gap.", "Doping only moves the Fermi level in the static crystal's bands, which is crude at 10²¹ per cm³. Phonon drag and polarons are left out, and whether the crystal can be so doped or so heated isn't calculated.", "The remaining notes are on the crystal's structure and ground state.", "r²SCAN puts Cu's and Ag's filled d levels too high, so such a compound's gap is typically 0.6 to 1.1 eV too narrow, and can close."], "caution": "Some of these results are doubtful; see the notes after them.", "values": {"net_doping_per_cm3": [1e+18, 1e+19, 1e+20, 1e+21], "seebeck_coefficient_microvolt_per_K": {"300 K": [-254, -93, -24, null], "600 K": [-343, -161, -49, null], "900 K": [-398, -209, -72, null]}, "seebeck_coefficient_with_scattering_by_density_of_states_microvolt_per_K": {"300 K": [-205, -59, -8, null], "600 K": [-290, -114, -17, null], "900 K": [-341, -155, -28, null]}, "seebeck_coefficient_by_axis_microvolt_per_K": {"a": {"300 K": [-254, -93, -25, null], "600 K": [-343, -161, -49, null], "900 K": [-398, -210, -72, null]}, "c": {"300 K": [-254, -93, -24, null], "600 K": [-342, -160, -48, null], "900 K": [-398, -209, -72, null]}}, "conductivity_over_relaxation_time_1e18_per_ohm_m_s": {"300 K": [0.18, 1.7, 13, null], "600 K": [0.17, 1.6, 13, null], "900 K": [0.16, 1.5, 12, null]}, "conductivity_over_relaxation_time_by_axis_1e18_per_ohm_m_s": {"a": {"300 K": [0.18, 1.7, 13, null], "600 K": [0.17, 1.6, 13, null], "900 K": [0.16, 1.5, 12, null]}, "c": {"300 K": [0.18, 1.7, 13, null], "600 K": [0.17, 1.6, 13, null], "900 K": [0.16, 1.6, 12, null]}}, "fermi_level_above_the_conduction_band_bottom_eV": {"300 K": [0.0, 0.1, 0.43, null], "600 K": [-0.07, 0.08, 0.42, null], "900 K": [-0.16, 0.04, 0.41, null]}, "conductivity_mass_in_electron_masses": {"300 K": [0.16, 0.17, 0.22, null], "600 K": [0.17, 0.17, 0.22, null], "900 K": [0.18, 0.18, 0.23, null]}, "seebeck_mass_in_electron_masses": {"300 K": [0.15, 0.15, 0.17, null], "600 K": [0.15, 0.16, 0.18, null], "900 K": [0.16, 0.16, 0.18, null]}, "highest_power_factor_over_relaxation_time_1e10_W_per_m_K2_s": {"300 K": 1.6, "600 K": 4.3, "900 K": 7.6}, "doping_at_that_power_factor_per_cm3": {"300 K": 5e+18, "600 K": 1e+19, "900 K": 3e+19}, "seebeck_coefficient_at_that_power_factor_microvolt_per_K": {"300 K": -136, "600 K": -136, "900 K": -137}, "gap_of_these_bands_eV": 2.15}, "structure": {"cell": {"a": 5.813, "c": 11.202}, "sites": [["Ag", "2a", 0, 0, 0], ["Zn", "4d", 0, 0.5, 0.25], ["Al", "2b", 0, 0, 0.5], ["Se", "8i", 0.2328, 0.2328, 0.3714]], "relaxed_in": "r²SCAN", "starting_structure": "a calculated one, made by putting other elements into a structure from the Materials Project or the Crystallography Open Database and relaxing it with the learned potential PET-OMat"}, "ground_state": {"method": "r²SCAN", "program": "dft", "energy_above_hull_meV_per_atom": 10, "magnetic_order": "none"}, "notes_on_the_results": {"notes": ["The bands are r²SCAN's, corrected by a fit to HSE06's own levels at 46 k-points. Near the edges the fit misses a point that is left out of it by about 2 meV, on average.", "The bands have a gap of 2.15 eV, against a gap of 1.60 eV in r²SCAN with spin–orbit coupling.", "Within 0.3 eV of their bottom, the conduction bands have minima at Γ (one valley).", "A null Seebeck coefficient at one doping is where the Fermi level would lie over 0.5 eV beyond the gap, which wasn't calculated."], "on_the_method": {"known_error": "In our only tests with gaps over 1 eV in r²SCAN, on three oxides and TiCoSb, whose gaps reach 2.2 eV, it fell short of all 14 measured coefficients, typically by a third."}}, "run_times": {"this_property": ["r²SCAN+SOC single point with band energies, 4 runs (8 atoms, 75 k-points): from 13 s (bands at 27 k-points) to 27 s (bands at 72 k-points) on 16 vCPUs (AMD EPYC), summing to 75 s.", "r²SCAN+SOC single point with band energies, 3 runs (8 atoms, 75 k-points): from 18 s to 23 s (both of those: bands at 3 k-points) on 4 vCPUs (AMD EPYC), summing to 61 s.", "Gaussian-process model of a hybrid's correction to the bands, 3 runs: 1 s each on 4 vCPUs (AMD EPYC), summing to 3 s.", "HSE06+SOC single point with band energies, 2 runs (8 atoms, 16 k-points, light settings): 3.4 min (bands at 18 k-points) and 3.9 min (bands at 23 k-points) on 16 vCPUs (AMD EPYC).", "BoltzTraP2, band interpolation and Boltzmann transport (8 atoms, 10 bands, 136 irreducible k-points): 8 s on 4 vCPUs (AMD EPYC).", "BoltzTraP2, band interpolation and search for valleys (8 atoms, 10 bands, 136 irreducible k-points): 8 s on 4 vCPUs (AMD EPYC).", "Together these used 2.4 vCPU-hours."]}}